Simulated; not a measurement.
{"formula": "Mn3Ge5", "space_group": "P-4n2", "property": "surface energy and work function", "of": {"face": "(0 0 1)", "terminations": ["MnGe2, with Mn at 1.16 Å beneath it as cut", "Mn, with 2 Ge at 0.26 Å beneath it as cut"]}, "method": {"name": "r²SCAN on a slab", "program": "dft", "known_error": "In our r²SCAN tests on four faces of Fe and Ni, work functions were 0.25 to 1.0 eV too low, and Fe's mean surface energy matched measurement; other magnets' are untested."}, "notes": ["The slab was started in the crystal's magnetic order, and no other was tried at the face.", "The surface stress is rough: in our test on one face of a metal, it went from 0.8 to 1.9 N/m with the mesh and the thickness.", "The moments are sizes, for each element's outermost atoms, however deep those lie. Each is within a sphere whose radius is about 0.4 of its atom's shortest bond, so a change in that bond at the face changes the value by that alone.", "The cut breaks 29.5 Mn–Ge (2.44 to 2.98 Å) and 5.9 Ge–Ge (2.76 Å) bonds per nm², for the two new faces together.", "The slab's two sides differ, so its energy and stress are their means, and any pair of numbers is in the order of the terminations.", "The slab is bare and stoichiometric. A learned potential (PET-OMat) chose its cut and starting positions, from which r²SCAN relaxed it, with its middle held. A reconstruction may have been missed, and no other thickness was tried.", "The remaining notes are on the crystal's structure and ground state.", "r²SCAN can give a metal moments that are too large, or that the real one lacks, and can choose the wrong order."], "values": {"mean_surface_energy_J_per_m2": 1.06, "work_function_eV": [4.24, 4.23], "mean_tensile_surface_stress_averaged_over_directions_N_per_m": 0.0, "outer_atoms_move_out_from_slab_middle_A": [{"Mn": -0.22, "Ge": 0.13}, {"Mn": -0.27}], "moment_within_spheres_of_topmost_atoms_μB": [{"Mn": 3.91}, {"Mn": 3.96}], "their_moment_within_spheres_in_the_crystal_μB": [{"Mn": 2.94}, {"Mn": 2.86}]}, "structure": {"cell": {"a": 5.827, "c": 14.184}, "sites": [["Mn", "2a", 0, 0, 0], ["Mn", "2c", 0, 0.5, 0.25], ["Mn", "4e", 0, 0, 0.3316], ["Mn", "4h", 0, 0.5, 0.5858], ["Ge", "4f", 0.3252, 0.1748, 0.25], ["Ge", "8i", 0.1625, 0.2683, 0.4503], ["Ge", "8i", 0.163, 0.8028, 0.1499]], "relaxed_in": "r²SCAN", "starting_structure": "a calculated one from the Materials Project", "slab": {"atoms": 32, "thickness_A": 14.2, "surface_cell": {"a": 5.83, "b": 5.83, "gamma": 90.0}}}, "ground_state": {"method": "r²SCAN", "program": "dft", "energy_above_hull_meV_per_atom": 151, "magnetic_order": "ferrimagnetic"}, "notes_on_the_results": {"notes": ["Another cut of this face gives 1.01 J/m²."]}, "run_times": {"this_property": ["The learned potential PET-OMat, first guess at the structure, which DFT may not use (32 atoms): 9 s on 4 vCPUs (Intel Xeon).", "The learned potential PET-OMat, screening and relaxations of candidate slabs, 3 runs (at most 96 atoms): from 74 s (1 face) to 2.8 min (8 faces) on 16 vCPUs (AMD EPYC), summing to 5.2 min.", "r²SCAN relaxation in a fixed cell, 5 runs (spin-polarised, cell with vacuum): from 3.0 min (32 atoms, 49 k-points, 7 steps) to 17 min (96 atoms, 14 k-points, 6 steps) on 16 vCPUs, summing to 42 min.", "r²SCAN single point, 10 runs (spin-polarised): from 1.9 min (64 atoms, 245 k-points) to 16 min (96 atoms, 30 k-points, cell with vacuum) on 16 vCPUs, summing to 49 min.", "r²SCAN relaxation in a fixed cell (64 atoms, 25 k-points, spin-polarised, cell with vacuum, 9 steps): 5.0 min on 16 vCPUs (AMD EPYC).", "Together these used 27 vCPU-hours.", "These runs were for 6 cuts of its faces together."]}}